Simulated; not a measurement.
{"formula": "CaAcAgTe3", "space_group": "P2_1/m", "property": "point defect", "of": {"defect": "Ca vacancy"}, "method": {"name": "r²SCAN+rVV10 supercell at one k-point, searched from several starting structures in PBEsol, corrected for its size, and set against HSE06's band edges", "program": "VASP 6.6.1, with our DFT code for the band edges and the permittivity, and pydefect 0.10.1 for the correction", "known_error": "This sort of defect wasn't checked systematically, but donors' levels deeper than 0.1 eV were 0.4 eV from measured ones on average, and anion vacancies' 0.6 eV, and localised holes were up to 0.8 eV too deep; formation energies were 0.5 eV off for Schottky and Frenkel pairs, nearly all in halides, and a like calculation of neutral oxygen vacancies was 0.8 eV off."}, "notes": ["Charges from +2 to −2 were calculated, in a supercell of 48 atoms whose images lie 11.8 Å apart. There, at one mean-value k-point, away from Γ, VASP relaxed 31 defect structures with PBEsol, and then, with r²SCAN+rVV10, the best at each charge that the defect held. A relaxation stops, often at its first step in the second functional, once it is predicted to gain under 4 meV more in the first or 8 meV in the second, and that gain is counted. One that runs out of steps may have up to 50 meV left. The size correction (after Kumagai and Oba) uses a static permittivity of 12.0 to 15.8 by axis.", "At a charge of 0 or above, the vacancy's holes can bond the anions around it in many ways. So further starting structures brought those anions together, or moved one towards the empty site. The most promising new structures, if any, were also relaxed in r²SCAN+rVV10, and count where it finds them clearly lower. A still lower one isn't ruled out.", "The remaining notes are on the crystal's structure and ground state.", "r²SCAN+rVV10 puts Cu's and Ag's filled d levels too high, so such a compound's gap is typically 0.6 to 1.1 eV too narrow, and can close.", "With spin–orbit coupling a gap in r²SCAN+rVV10 is usually too narrow, so it needn't be nearer the real one than the gap without."], "caution": "Some of these results are doubtful; see the notes after them.", "structure": {"cell": {"a": 9.079, "b": 4.47, "c": 9.881, "beta": 103.24}, "sites": [["Ag", "2e", 0.0786, 0.25, 0.0779], ["Ca", "2e", 0.6677, 0.25, 0.6609], ["Ac", "2e", 0.1873, 0.25, 0.7414], ["Te", "2e", 0.093, 0.25, 0.3696], ["Te", "2e", 0.5739, 0.25, 0.3353], ["Te", "2e", 0.7505, 0.25, 0.9899]], "relaxed_in": "r²SCAN+rVV10", "starting_structure": "a calculated one from the Alexandria database"}, "values": {"host_band_gap_eV": 1.48, "stable_charges": null, "transition_levels": [{"charges": "0/-1", "above_valence_band_eV": null, "below_conduction_band_eV": null}, {"charges": "-1/-2", "above_valence_band_eV": 0.48, "below_conduction_band_eV": 1.0}], "formation_energy_with_fermi_level_at_valence_band_top_eV": {"+2": 1.91, "0": null, "-1": 2.27, "-2": 2.75}, "formation_energy_with_fermi_level_in_mid_gap_eV": 1.27, "growth_for_these_energies": {"favours_the_defect": "most", "chemical_potentials_from_elements_at_0_K_eV": {"Ca": -3.61}, "in_equilibrium_with": ["the phases into which the crystal would decompose, in its place", "elemental Ag", "solid CaTe from the Materials Project", "solid Ag₂Te from the Materials Project"]}, "opposite_growth": {"chemical_potentials_from_elements_at_0_K_eV": {"Ca": -3.34}, "in_equilibrium_with": ["the phases into which the crystal would decompose, in its place", "solid AcTe₂ (structure by analogy)", "solid CaTe from the Materials Project", "solid Ac₂Te₃ (structure by analogy)"], "adds_to_formation_energy_eV": 0.27}, "unpaired_electrons": {"-1": 1, "-2": 0}}, "ground_state": {"method": "r²SCAN+rVV10", "program": "our DFT code", "energy_above_hull_meV_per_atom": 21, "magnetic_order": "none"}, "notes_on_the_results": {"notes": ["Aligned by the mean electrostatic potential, HSE06's valence-band top lies 0.26 eV below r²SCAN+rVV10's, and its conduction-band bottom 0.08 eV above r²SCAN+rVV10's, whose gap is 1.13 eV with the supercell's settings. These values leave out spin–orbit coupling, which narrows the ground state's gap by 0.21 eV. Unless it is said below, a deep level stays put while those edges move, so its depth changes by that edge's shift.", "The level (0/−1) isn't given: a further hole may well be held like the one before it, but this method can't show how deeply. At the level (−1/−2) the hole is localised on a single Te (one with 2 Ac and 2 Ca neighbours), though it is at the point of spreading. Its energy is taken from the orbital that it empties, in the distorted cell with that orbital filled, since r²SCAN would spread it out, and moves with the valence-band top from r²SCAN to HSE06. In our tests holes that spread this far over their neighbours came out 0.2 to 0.3 eV too deep in a cell of the usual size.", "At a charge of −2, its 6 nearest Te (at first 3.13 to 3.18 Å away) move by under 0.05 Å on average, and its 2 nearest Ag (at first 3.77 Å away) move about 0.05 Å inwards. At a charge of +2, one Te atom nearby moves 2.6 Å, into the empty site, and then has 4 Te at 2.92 to 3.27 Å. At a charge of −1 the defect has the localised hole. 55% of its orbital is on one Te. The Te's 2 bonds to Ca, of 3.10 Å, lengthen by between 0.09 and 0.17 Å, and its 2 bonds to Ac, of 3.27 Å, lengthen by between 0.10 and 0.14 Å.", "These energies put the crystal 21 meV per atom above its competing phases of other formulas, which is within the functional's error, so it is taken as level with them, which narrows the chemical potentials' range or fixes them.", "The following capture's numbers are only for information, and aren't settled, since the carrier is loosely trapped, and in GaN such a one's emission came out 0.8 eV too low. At a charge of −1 the defect can capture an electron from the conduction-band bottom, which frees 1.00 eV. The atoms then move, by 5.5 amu^½ Å in mass-weighted distance, and give 0.47 eV to phonons, so the emission peaks at 0.53 eV. Of that relaxation, 0.14 eV is the correction for the cell's size, mostly for the ions' polarisation beyond it. The motion and its forces are only those within the cell. By the forces that set off that motion, the phonons' mean energy is 16 meV, and so the Huang–Rhys factor is 30. That makes the band 0.20 eV wide at half its height in the cold, and 0.37 eV at 300 K. The two states' parabolas cross 0.15 eV up, which is the classical barrier to capture without light. Any error in HSE06's gap passes into these energies.", "These further numbers aren't settled. A state at a charge of 0 isn't counted, since this method can't put a further, loosely held hole on the same footing as the trapped first one. If it is counted, then by r²SCAN+rVV10's own states, at +2, +1, 0, −1 and −2, without the trapped one, (+2/0) lies 0.19 eV above the valence-band top, and (0/−1) lies 0.20 eV above the valence-band top. A carrier in a wide orbital is counted from its band edge there, and moves with it from r²SCAN to HSE06. The energy of so spread a hole depends on the cell. At its one k-point, the perfect crystal's highest filled level lies 0.22 eV below the valence-band top.", "Whether a charge more positive than 0 is stable isn't known, since that turns on an energy that this method can't give.", "These numbers aren't settled, and are only for information. The charges that came out stable are +2, −1 and −2. With the Fermi level at the valence-band top, the formation energy came out at 2.24 eV or less at a charge of 0. A bound isn't a run's energy, but that of the next charge with a weakly bound carrier added. Counted from the valence-band top, the runs put the level (+2/−1) at 0.12 eV.", "With the Fermi level less than 0.10 eV below the conduction-band bottom its energy is below zero, so it would form until it had pushed the Fermi level back.", "At a charge of +2 it has in effect become Te on Ca's site beside a vacancy of Te. No barrier to that change was calculated, so a plain vacancy may persist, with other levels. Only the nearest neighbours are listed, so longer bonds may be left out."]}, "run_times": {"this_property": ["Our DFT code, r²SCAN single point, 2 runs (12 atoms): 26 s (30 k-points) and 66 s (100 k-points) on 4 vCPUs (Intel Xeon).", "Our DFT code, r²SCAN single point with band energies (12 atoms, 30 k-points, bands at 68 k-points): 12 s on 16 vCPUs (AMD EPYC).", "Our DFT code, r²SCAN single point with band energies, 3 runs (12 atoms): from 30 s (30 k-points, bands at 20 k-points) to 34 s (48 k-points, bands at 4 k-points) on 4 vCPUs (Intel Xeon), summing to 98 s.", "Our DFT code, HSE06 single point with band energies (12 atoms, 30 k-points, bands at 3 k-points): 2.8 min on 32 vCPUs (Intel Xeon).", "Our DFT code, r²SCAN DFPT Γ-point phonons, permittivity and Born charges with their ground state (12 atoms, 72 k-points, 192-point k-mesh for the field's response in a reduced basis): 14 min on 16 vCPUs (AMD EPYC).", "pydefect, finite-size charge corrections, 24 runs: 2 to 5 s each on 4 vCPUs, summing to 71 s.", "Its runs, timed or not, include those on the perfect crystal, and any on an element, but not those behind its hull of competing phases."]}}